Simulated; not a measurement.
{"formula": "Pa3NpN7", "space_group": "Cmcm", "property": "Bader charges", "method": {"name": "r²SCAN, with Bader's analysis of the density", "program": "our DFT code", "known_error": "In our tests on over 100 crystals, our DFT code's and VASP's mean charges of an element differed by 0.01 e in the median, and by about 0.3 e at most, in perchlorates, where our DFT code's match a calculation with all the electrons."}, "notes": ["Sites are numbered by element in the order of the structure's list, and are given only where an element's atoms differ by 0.05 e or more.", "A Bader charge is not an oxidation state: in a salt it's usually smaller, and in an alloy it also counts how the atoms share the space.", "Our own script averages the atoms' charges, and gives any maximum of the density on a bond between two like atoms of a non-metal or metalloid to those atoms.", "The values leave out spin–orbit coupling.", "The remaining notes are on the crystal's structure and ground state.", "Few compounds of Pa have been made, so a missing competing phase is likelier than usual.", "A partly filled 5f shell has several states in r²SCAN, and a calculation can end in one that is up to 0.1 eV per atom above the lowest, with another gap and another ranking of the magnetic orders.", "The ground state's moments on neptunium are the spins alone, without the orbital moments that spin–orbit coupling brings. The real moments on neptunium, and their order, may be quite different, or they may vanish.", "r²SCAN puts the filled 5f levels of neptunium too high and the empty ones too low, so the real gap may be much wider than r²SCAN's.", "With spin–orbit coupling a gap in r²SCAN is usually too narrow, so it needn't be nearer the real one than the gap without.", "r²SCAN can choose the wrong magnetic order, or give one to a crystal that really has none."], "caution": "The crystal's structure or ground state is in some doubt; see the notes after the results.", "values": {"mean_charges_e": {"Pa": 2.63, "Np": 2.36, "N": -1.46}, "charges_of_unlike_sites_e": {"N1": -1.5, "N2": -1.39, "N3": -1.59, "N4": -1.44}, "mean_basin_volumes_Å3": {"Pa": 16.2, "Np": 15.2, "N": 13.0}}, "structure": {"cell": {"a": 7.574, "b": 10.757, "c": 7.59}, "sites": [["Pa", "4a", 0, 0, 0], ["Pa", "8g", 0.2347, 0.2613, 0.25], ["Np", "4b", 0, 0.5, 0], ["N", "4c", 0, 0.1346, 0.25], ["N", "4c", 0, 0.4072, 0.25], ["N", "4c", 0, 0.8716, 0.25], ["N", "16h", 0.2188, 0.3755, 0.5241]], "relaxed_in": "r²SCAN", "starting_structure": "a calculated one from the Alexandria database"}, "ground_state": {"method": "r²SCAN", "program": "our DFT code", "energy_above_hull_meV_per_atom": 6, "magnetic_order": "ferromagnetic", "kind_of_order_is_decided_in_this_method": false}, "notes_on_the_results": {"notes": ["The remaining notes are on the crystal's structure and ground state.", "The magnetic order is undecided, since the lowest states are too close to rank with confidence."]}, "run_times": {"this_property": ["Our DFT code, r²SCAN single point with Bader charges (22 atoms, 180 k-points, spin-polarised): 34 s on 16 vCPUs (AMD EPYC)."]}}